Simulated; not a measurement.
{"formula": "C6H8B2O4", "space_group": "P-1", "property": "refractive index and optical absorption", "method": {"name": "r²SCAN+rVV10 by independent particles, moved to HSE06's gap, without excitons, local fields, phonons or spin–orbit coupling", "program": "dft", "known_error": "In our tests on three crystals of molecules or rare-gas atoms the refractive index was 6 to 9% too high, partly because their relaxed cells are denser than the measured ones."}, "notes": ["Local fields, which are strong in a molecule or a molecular ion, would lower the index most along its bonds, and can halve the birefringence, though they hardly changed a carbonate's.", "The onsets rest on HSE06's gap, which is too narrow in such crystals, and leave out excitons, which lower a real edge and so take back much of that error, or reverse it. In our two tests, that gap lay 0.3 and 0.4 eV above the measured edge of absorption.", "Coordinates of k are in the reciprocal axes of the conventional cell.", "The remaining notes are on the crystal's structure and ground state.", "In a crystal of molecules, the gap in r²SCAN+rVV10 was typically 35 to 45% narrower than by G₀W₀ in our tests."], "values": {"refractive_index_at_long_wavelengths": 1.76, "electronic_permittivity": 3.11, "refractive_index_at_589_nm": 1.81, "refractive_index_at_589_nm_by_polarisation": {"at 51° from b": 1.54, "at 32° from a": 1.89, "at 31° from c": 1.98}, "birefringence_at_long_wavelengths": 0.389, "birefringence_at_589_nm": 0.442, "abbe_number": 21, "onset_of_direct_absorption_at_1_per_μm_eV": 4.19, "onset_above_band_gap_eV": 0.19, "onset_of_direct_absorption_at_10_per_μm_eV": 4.39, "direct_absorption_at_589_nm_per_μm": 0, "efficiency_of_an_ideal_solar_cell_0.5_μm_thick_by_direct_absorption_percent": 0.0}, "structure": {"cell": {"a": 4.895, "b": 5.102, "c": 7.268, "alpha": 107.58, "beta": 96.41, "gamma": 89.89}, "sites": [["C", "2i", 0.0068, 0.1327, 0.3551], ["C", "2i", 0.2098, 0.0503, 0.652], ["C", "2i", 0.2164, 0.1803, 0.5102], ["H", "2i", 0.2351, 0.4953, 0.0784], ["H", "2i", 0.3767, 0.0925, 0.7699], ["H", "2i", 0.3871, 0.3209, 0.5203], ["H", "2i", 0.3921, 0.7142, 0.8751], ["B", "2i", 0.0156, 0.2796, 0.1963], ["O", "2i", 0.216, 0.6939, 0.922], ["O", "2i", 0.2594, 0.3826, 0.1675]], "relaxed_in": "r²SCAN+rVV10", "starting_structure": "a measured one from the Crystallography Open Database"}, "ground_state": {"method": "r²SCAN+rVV10", "program": "dft", "energy_above_hull_meV_per_atom": 170, "magnetic_order": "none"}, "notes_on_the_results": {"notes": ["Every transition is moved up by 0.69 eV, which makes the least direct gap 4.19 eV, as in HSE06. The band gap in HSE06 is 4.00 eV, and without phonons nothing is absorbed between the two.", "The transition across r²SCAN+rVV10's least direct gap, at the zone-boundary point k = (0.5, 0, 0), is allowed: its Kane energy 2|p|²/m is 1.38 eV, as a mean over polarisations.", "Some polarisation reaches 1 per μm at 4.19 eV, and at 5.00 eV all of them do, a spread of 0.81 eV. The first polarisation lies at 37° from a and the last at 53° from a, 86° apart.", "Up to 11 eV, the mean ε₂, smoothed by 0.1 eV, has peaks of 1.7 at 4.6 eV, 5.6 at 5.2 eV and 3.9 at 6.0 eV.", "The remaining notes are on the crystal's structure and ground state.", "Its volume ends 8% smaller than in the measured structure from which it began. The calculation leaves out thermal and zero-point expansion."]}, "run_times": {"this_property": ["HSE06 single point with band energies (20 atoms, 36 k-points, bands at 5 k-points): 6 s on 16 vCPUs (AMD EPYC).", "r²SCAN+rVV10 single point with independent-particle optics (20 atoms, 120 k-points, 60-point k-mesh for the optics, 76 bands, k·p interpolation between the k-points): 19 s on 16 vCPUs (AMD EPYC).", "r²SCAN+rVV10 single point with independent-particle optics (20 atoms, 120 k-points, 1 k-point for the optics, 28 empty bands): 11 s on 16 vCPUs (AMD EPYC).", "Together these used 9.6 vCPU-minutes."]}}